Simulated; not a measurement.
{"formula": "CaFeO3", "space_group": "Imma", "property": "Bader charges", "method": {"name": "r²SCAN+U (U = 2.5 eV on Fe), with Bader's analysis of the density", "program": "our DFT code", "known_error": "In our tests on over 100 crystals, our DFT code's and VASP's mean charges of an element differed by 0.01 e in the median, and by about 0.3 e at most, in perchlorates, where our DFT code's match a calculation with all the electrons."}, "notes": ["A Bader charge is not an oxidation state: in a salt it's usually smaller, and in an alloy it also counts how the atoms share the space.", "Our own script averages the atoms' charges, and gives any maximum of the density on a bond between two like atoms of a non-metal or metalloid to those atoms.", "Electrons between the atoms, as in an electride, count as an atom's unless the density has a maximum there.", "The remaining notes are on the crystal's structure and ground state.", "r²SCAN+U can choose the wrong magnetic order, or give one to a crystal that really has none."], "caution": "The crystal's structure or ground state is in some doubt; see the notes after the results.", "values": {"mean_charges_e": {"Ca": 1.62, "Fe": 1.98, "O": -1.2}, "mean_basin_volumes_Å3": {"Ca": 11.3, "Fe": 6.6, "O": 11.9}}, "structure": {"cell": {"a": 5.317, "b": 7.501, "c": 5.377}, "sites": [["Ca", "4e", 0, 0.25, 0.4916], ["Fe", "4a", 0, 0, 0], ["O", "4e", 0, 0.25, 0.9247], ["O", "8g", 0.25, 0.041, 0.25]], "relaxed_in": "r²SCAN+U (U = 2.5 eV on Fe)", "starting_structure": "a calculated one from the Alexandria database"}, "ground_state": {"method": "r²SCAN+U", "program": "our DFT code", "energy_above_hull_meV_per_atom": 9, "magnetic_order": "ferromagnetic"}, "notes_on_the_results": {"notes": ["The remaining notes are on the crystal's structure and ground state.", "The crystal lies 9 meV per atom above another structure of this formula, one from the Materials Project in space group Pnma.", "The crystal comes out as a metal with its U, which suits insulators: a U favours moments, and an order of charges or orbitals that would open a gap can be missed."]}, "run_times": {"this_property": ["Our DFT code, r²SCAN+U single point with Bader charges (10 atoms, 800 k-points, spin-polarised): 20 s on 16 vCPUs (AMD EPYC)."]}}